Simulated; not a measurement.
{"formula": "ZrW2O8", "space_group": "C2/m", "property": "band gap under pressure", "method": {"name": "r²SCAN+rVV10, from cells of slightly less and more volume with the shape and atoms relaxed, at 0 K", "program": "dft", "known_error": "In our tests of r²SCAN on nine mostly stiff crystals without moments, the gap's dE/d ln V was on average 1.0 eV from the measured one and its dE/dP 7 meV per GPa, though a soft crystal's error per GPa can be many times that."}, "notes": ["The slopes leave out spin–orbit coupling, which can change them.", "The remaining notes are on the crystal's structure and ground state.", "In a wide-gap oxide of Ti, V, Nb, Ta, Mo or W, the gap in r²SCAN+rVV10 is typically 0 to 15% below the measured edge of absorption, by our tests."], "caution": "Some of these results are doubtful; see the notes after them.", "values": {"gap_slope_with_pressure_meV_per_GPa": 38.3, "gap_slope_with_log_volume_eV": -0.84, "least_direct_gap_slope_with_log_volume_eV": -1.8, "hydrostatic_bulk_modulus_GPa": 21.8}, "measured": ["Measured on ZrW2O8 (cubic, P213): bulk modulus 72.5 GPa.", "Measured on ZrW2O8 (alpha, cubic, P213): bulk modulus 75.5 GPa (single crystal, 300 K, pulse-echo ultrasound)."], "structure": {"cell": {"a": 9.523, "b": 6.073, "c": 5.46, "beta": 95.55}, "sites": [["Zr", "2a", 0, 0, 0], ["W", "4i", 0.3552, 0, 0.3163], ["O", "4i", 0.1661, 0, 0.2845], ["O", "4i", 0.3981, 0, 0.6372], ["O", "8j", 0.1081, 0.2425, 0.8289]], "relaxed_in": "r²SCAN+rVV10", "starting_structure": "a guess, made by putting other elements into another crystal's structure, and relaxing or resizing it with learned potentials"}, "ground_state": {"method": "r²SCAN+rVV10", "program": "dft", "energy_above_hull_meV_per_atom": 63, "band_gap_eV": 3.77, "band_gap_with_spin_orbit_eV": 3.75, "magnetic_order": "none"}, "notes_on_the_results": {"notes": ["With 2% less and more volume (steps of 0.02 in ln V), and the shape and atoms relaxed, the pressure changes by +0.49 and −0.38 GPa, which is a bulk modulus of 21.8 GPa. Each 1% of volume changes a by 0.17%, b by −0.04% and c by 0.91%, and the angles too.", "The r²SCAN+rVV10 gap changes by +16 meV when squeezed and by −17 meV when stretched, so dE/d ln V is −0.84 eV and dE/dP is 38.3 meV per GPa.", "The least direct gap changes by +36 meV when squeezed and by −37 meV when stretched, so its dE/d ln V is −1.80 eV and its dE/dP is 82.7 meV per GPa.", "A slope of under 1 eV in the volume is within the method's error, so even its sign is unsure.", "The remaining notes are on the crystal's structure and ground state.", "The crystal's relaxation moved far from the starting structure.", "The crystal's strongest bonds, judged by their lengths, formed layers before its relaxation, and now form a three-dimensional network."]}, "run_times": {"this_property": ["r²SCAN+rVV10 relaxation in a fixed cell, 7 runs (11 atoms, 240 k-points): from 12 s (4 steps) to 21 s (6 steps) on 16 vCPUs (AMD EPYC), summing to 1.8 min.", "r²SCAN+rVV10 single point with band energies, 3 runs (11 atoms, bands at 78 k-points): from 5 s (64 k-points) to 6 s (60 k-points) on 16 vCPUs (AMD EPYC), summing to 17 s.", "Together these used 33 vCPU-minutes."]}}